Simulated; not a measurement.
{"formula": "Na2PuS3", "space_group": "C2/m", "property": "magnetic ordering temperature, exchange couplings and magnons", "method": {"name": "r²SCAN fit to collinear orders' energies, with a classical Monte Carlo", "program": "The DFT code and UppASD 6.0.2", "known_error": "Our tests had too few crystals with such spins to give its error."}, "notes": ["These values belong to the calculated collinear order, which may well not be the real one, and another order would have others.", "The couplings are from the energies of collinear orders, with the relaxed crystal held. 19 runs were made, in cells of up to 24 atoms. The k-meshes have 40 to 80 points.", "The Curie–Weiss temperature is much rougher than an ordering temperature, and can have the wrong sign where couplings compete.", "With the same couplings, quantum spins S would have mean-field and Curie–Weiss temperatures (S + 1)/S times as large as these classical ones.", "The remaining notes are on the crystal's structure and ground state.", "A partly filled 5f shell has several states in r²SCAN, and a calculation can end in one that is up to 0.1 eV per atom above the lowest, with another gap and another ranking of the magnetic orders.", "r²SCAN puts the filled 5f levels of plutonium too high and the empty ones too low, so the real gap may be much wider than r²SCAN's.", "r²SCAN can choose the wrong magnetic order, or give one to a crystal that really has none."], "caution": "Some of these results are doubtful; see the notes after them.", "values": {"curie_temperature_K": null}, "structure": {"cell": {"a": 6.939, "b": 12.151, "c": 6.954, "beta": 109.88}, "sites": [["Na", "2a", 0, 0, 0], ["Na", "2d", 0, 0.5, 0.5], ["Na", "4g", 0, 0.3403, 0], ["Pu", "4h", 0, 0.167, 0.5], ["S", "4i", 0.2209, 0, 0.7294], ["S", "8j", 0.2459, 0.1784, 0.272]], "relaxed_in": "r²SCAN", "starting_structure": "a calculated one from the Alexandria database"}, "ground_state": {"method": "r²SCAN", "program": "dft", "energy_above_hull_meV_per_atom": 0, "magnetic_order": "ferromagnetic", "kind_of_order_is_decided_in_this_method": false}, "notes_on_the_results": {"notes": ["Because of the f moments of Pu, none of the figures below is given as a value.", "They are fitted to E = −Σ J e·e over pairs of unit vectors, so a positive J favours parallel spins. There are 9 couplings, out to 8.1 Å, which take in those of longer bonds. Of the couplings, 5 are too small to tell from none, and taken as none. The fit misses the energies by 1.1 meV per spin, where those energies span 43 meV per spin. With only 7 of the couplings it misses by 1.5, so the others may be standing in for something else, and the results are rough. The spins are Pu 4.0 μB, by the orders' net moments. Spin–orbit coupling is left out, and the functional describes the f moments of Pu badly, so what follows may be far from the truth.", "The chief couplings in meV, each with the first atom's number of such neighbours: Pu–Pu +16.9 (2 at 4.01 Å), +10.1 (1 at 4.06 Å), −0.8 (4 at 7.00 Å), −0.9 (2 at 8.04 Å).", "All of one atom's couplings add up to: Pu +38.7 meV.", "In the model this order is stable against every small turn, so no spiral, canting or other order lies lower.", "In a classical Monte Carlo (UppASD) it orders at 36 K, against 150 K in mean field. In one direction its order has next to no stiffness, since its layers or chains are hardly coupled or since couplings cancel, and a lone layer or chain of such spins never quite orders. So the Monte Carlo's figure is only an estimate: the temperature at which the order spreads across the finite sample that was simulated, or across one of its layers. Whether and where the real crystal orders would depend on its anisotropy and on quantum fluctuations, which are left out. The Curie–Weiss temperature is +150 K for these classical spins.", "Magnons, by UppASD's linear spin-wave theory without anisotropy: their band is 42 meV wide, and some spins twist almost freely, at least in one direction, so no stiffness is given for the long waves.", "The remaining notes are on the crystal's structure and ground state.", "The ground state's moments on plutonium are the spins alone, without the orbital moments that spin–orbit coupling brings. The real moments on plutonium, and their order, may be quite different, or they may vanish.", "The magnetic order is undecided, since the lowest states are too close to rank with confidence.", "The gap depends on the order: in r²SCAN and on the same k-points, another state, with opposed spins and no net moment, has a gap that is 0.06 eV wider."]}, "run_times": {"this_property": ["r²SCAN single point, 2 runs (12 atoms, 80 k-points, spin-polarised): 1.7 to 2.3 min each on 4 vCPUs (Intel Xeon).", "r²SCAN single point, 17 runs (24 atoms, spin-polarised): from 17 s (40 k-points) to 22 min (50 k-points) on 16 vCPUs, summing to 59 min.", "UppASD, classical Heisenberg Monte Carlo temperature scan with the model's ground state and spin waves (2 spins and 9 couplings per cell, supercells of some thousands of spins): 28 s on 16 vCPUs (AMD EPYC).", "Together these used 16 vCPU-hours."]}}